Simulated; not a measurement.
{"formula": "NdHO", "space_group": "P4/nmm", "property": "large polarons", "method": {"name": "r²SCAN, by Fröhlich's model and Feynman's solution of it, from the band masses, the Born charges and the vibrations at Γ", "program": "our DFT code", "known_error": "In our tests on six simple semiconductors and halides, the electrons' coupling lay within 20% of the value that follows from measurements in five (listed by Devreese, arXiv:cond-mat/0004497) and was half of it in CuCl (whose measured phonon we took from memory), and holes, edges of d or f bands and compounds of Pb, Bi or Po weren't tested; none of those tests used our PAW files with 4f in the core."}, "notes": ["With 4f held in the core, the band edges are those of the other electrons, and the real crystal may have a 4f level between them.", "Masses are in electron masses, at the polar phonons' energy from each band edge, and α is the Fröhlich coupling. The model leaves out short-range forces, which can trap a carrier whatever its α.", "The remaining notes are on the crystal's structure and ground state.", "A real form can lie above another if it is made at high pressure or temperature. DFT can also misrank two forms, as r²SCAN puts rutile above anatase, and hcp Co above bcc.", "Nd is calculated as trivalent, with its 4f electrons held in the core, so their moment and levels are left out. Its PAW file is pslibrary's, regenerated with an added f projector that was set by agreement with VASP.", "The gap in r²SCAN is usually too narrow, but the 4f levels that are left out, above all Pr's and Tb's, can really lie inside a wide gap, and make the real one narrower still."], "caution": "The crystal's structure or ground state is in some doubt; see the notes after the results.", "structure": {"origin_choice": 2, "cell": {"a": 7.894, "c": 5.575}, "sites": [["Nd", "2a", 0.75, 0.25, 0], ["Nd", "2c", 0.25, 0.25, 0.0538], ["Nd", "4e", 0, 0, 0.5], ["O", "8i", 0.25, 0.5147, 0.2561], ["H", "8i", 0.25, 0.0206, 0.7529]], "relaxed_in": "r²SCAN", "starting_structure": "a calculated one from the Materials Project"}, "values": {"electron_frohlich_coupling": 1.43, "electron_polaron_binding_meV": 124, "electron_polaron_mass_m_e": 0.68, "hole_frohlich_coupling": 1.6, "hole_polaron_binding_meV": 138, "hole_polaron_mass_m_e": 0.86, "mean_longitudinal_polar_phonon_meV": 85}, "ground_state": {"method": "r²SCAN", "program": "our DFT code", "energy_above_hull_meV_per_atom": 25, "magnetic_order_without_4f_moments": "none"}, "notes_on_the_results": {"notes": ["ε∞ is 4.59 and ε₀ is 15.6, and 1/ε∞ − 1/ε₀, as a mean over directions, is 0.154. The longitudinal polar modes that screen most lie between 59 and 134 meV.", "Electrons, at Γ: the conductivity mass is 0.52, and α uses ⟨√m⟩² = 0.52. Summed over the polar modes, α is 1.43, and with a mean phonon of 85 meV the length √(ħ/2mω) is 9.3 Å. The polaron is bound by 124 meV, and its mass is 0.68.", "Holes, at Z: the conductivity mass is 0.63, and α uses ⟨√m⟩² = 0.65. Summed over the polar modes, α is 1.60, and with a mean phonon of 85 meV the length √(ħ/2mω) is 8.3 Å. The polaron is bound by 138 meV, and its mass is 0.86.", "The remaining notes are on the crystal's structure and ground state.", "The crystal lies 25 meV per atom above another structure of this formula, one from our own calculations in space group P-62m."]}, "run_times": {"this_property": ["Our DFT code, r²SCAN DFPT Γ-point phonons, permittivity and Born charges with their ground state (24 atoms, 48 k-points): 6.1 min on 16 vCPUs (AMD EPYC).", "Our DFT code, r²SCAN single point with band energies, 2 runs (24 atoms, 24 k-points, bands at 49 k-points): 9 to 10 s each on 16 vCPUs (AMD EPYC).", "Together these used 1.7 vCPU-hours."]}}